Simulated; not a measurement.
{"formula": "Cu2GaSe3", "space_group": "Imm2", "property": "orbital make-up of the electronic states", "method": {"name": "r²SCAN, with Löwdin's projections of the states", "program": "our DFT code", "known_error": "In our tests on 61 crystals, our DFT code and VASP agreed within 0.05 eV on a centre and 1 point on a share nine times in ten, but another choice of orbitals often changes a share by 10 to 60% of itself, and typically moves a centre by 0.1 eV, or by 0.3 for an early metal's d and 0.7 for a metal's p."}, "notes": ["Our DFT code projects the states on free atoms' orbitals, made orthogonal by Löwdin's method, and our own script averages over energy, so counts and shares are approximate.", "A shell's centre is the mean energy of the middle 80% of its filled states, over all its element's atoms, and its marks are the means around their 10% and 90% points. Its count includes its share of the bonds, so a formally empty shell has one too.", "Energies are from the Fermi level, and states are counted down to −12 eV, or −17 for Ga 4s, Ga 4p and Se 4p. A shell may have gaps between its marks, so its centre is a mean and needn't be a level. Weight in a distant band can pull a mark far out, and the centre too.", "Densities of states are of both spins, and are converged to about 5%, except beside narrow peaks and in dips. Those at the Fermi level are averaged over about 0.1 eV, so beside a steep edge they take in its tail.", "The rest of the states lies in shells that aren't named, such as most elements' outer s, or in no orbital, as between the atoms. Most metals' empty p shells aren't projected on, so their neighbours' counts and shares take in part of that weight.", "These states are calculated without spin–orbit coupling, which would split Se 4p."], "values": {"filled_shells": {"Cu 3d": {"electrons_per_atom": 9.7, "centre_eV": -2.17, "lower_mark_eV": -3.7, "upper_mark_eV": -0.9}, "Ga 4s": {"electrons_per_atom": 1.1, "centre_eV": -7.5, "lower_mark_eV": -14.0, "upper_mark_eV": -3.5}, "Ga 4p": {"electrons_per_atom": 1.7, "centre_eV": null, "lower_mark_eV": null, "upper_mark_eV": -1.5}, "Se 4p": {"electrons_per_atom": 4.7, "centre_eV": -3.37, "lower_mark_eV": -5.7, "upper_mark_eV": -0.7}}, "states_at_the_fermi_level_per_eV_per_atom": 0.5, "mean_states_per_eV_per_atom_in_ranges_from_the_fermi_level": {"−1.5 to 0 eV": 0.89, "−0.3 to 0 eV": 0.58, "0 to 0.3 eV": 0.36, "0 to 1.5 eV": 0.11}, "shares_at_the_fermi_level_percent": {"Se 4p": 55, "Cu 3d": 39, "Ga 4p": 1, "the rest": 4}, "states_at_the_fermi_level_per_eV_per_atom_of_its_element": {"Cu 3d": 0.58, "Ga 4s": 0.012, "Ga 4p": 0.043, "Se 4p": 0.54}}, "structure": {"cell": {"a": 3.871, "b": 11.78, "c": 5.595}, "sites": [["Cu", "4d", 0, 0.3314, 0], ["Ga", "2a", 0, 0, 0.0171], ["Se", "2b", 0, 0.5, 0.2477], ["Se", "4d", 0, 0.1702, 0.2554]], "relaxed_in": "r²SCAN", "starting_structure": "a calculated one from the Alexandria database"}, "ground_state": {"method": "r²SCAN", "program": "our DFT code", "energy_above_hull_meV_per_atom": 0, "magnetic_order": "none"}, "notes_on_the_results": {"notes": ["Part of Ga 4p lies far down, among the s bands, which pull its lower mark down to −13.5 eV, and can pull its centre too, which comes out at −6.10 eV, so neither is given as a value.", "Within 1.5 eV of the Fermi level the density of states, per eV and atom and averaged over about 0.1 eV, is highest (1.23) at −1.35 eV. It stays above half of that from −2.33 to −0.23 eV, which reaches beyond those 1.5 eV. Unaveraged, it is under 0.002, as in a gap or a very light band, from about +0.78 to +1.63 eV."]}, "run_times": {"this_property": ["Our DFT code, r²SCAN single point with density of states (6 atoms, 10×10×10 k-mesh, 18×18×18 k-mesh for the density of states): 51 s on 16 vCPUs (AMD EPYC)."]}}